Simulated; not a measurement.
{"formula": "Y3Pd5Ag", "space_group": "P6_3/mcm", "property": "electric field gradients and quadrupole couplings", "method": {"name": "r²SCAN", "program": "our DFT code", "known_error": "In our tests on 74 crystals, 83 quadrupole couplings of various elements lay typically 10% from the measured ones, and within 25% four times in five, though small ones can be far off."}, "notes": ["The gradients are for atoms at rest. Vzz is the tensor's principal value of largest size. A coupling is the size of eQVzz/h, for the isotope's tabulated quadrupole moment Q (Stone, IAEA, INDC(NDS)-0833, 2021). A site's number counts its element's sites in the structure's order."], "caution": "Some of these results are doubtful; see the notes after them.", "structure": {"cell": {"a": 8.407, "c": 5.689}, "sites": [["Y", "6g", 0.358, 0, 0.25], ["Pd", "4d", "1/3", "2/3", 0], ["Pd", "6g", 0.6908, 0, 0.25], ["Ag", "2b", 0, 0, 0]], "relaxed_in": "r²SCAN", "starting_structure": "a calculated one from the Alexandria database"}, "values": {"sites": {"Y": {"Vzz_1e21_V_per_m2": 3.61, "asymmetry": 0.6}, "Pd1": {"Vzz_1e21_V_per_m2": -8.18, "asymmetry": 0.0, "Vzz_axis": "along c (towards a neighbouring Pd)", "isotope": "105Pd", "quadrupole_coupling_size_MHz": 131, "highest_NQR_line_MHz": 39.2}, "Pd2": {"Vzz_1e21_V_per_m2": 6.85, "asymmetry": 0.29, "Vzz_axis": "along c (towards a neighbouring Y)", "isotope": "105Pd", "quadrupole_coupling_size_MHz": 109, "highest_NQR_line_MHz": 32.3}, "Ag": {"Vzz_1e21_V_per_m2": -1.53, "asymmetry": 0.0}}}, "ground_state": {"method": "r²SCAN", "program": "our DFT code", "energy_above_hull_meV_per_atom": 57, "magnetic_order": "none"}, "notes_on_the_results": {"notes": ["By Löwdin's projections, Pd1's d orbitals hold 9.36 electrons, and dxy + dx²−y² − (dxz + dyz)/2 − dz² is 0.00, with z along the axis of Vzz; Pd2's d orbitals hold 9.38 electrons, and dxy + dx²−y² − (dxz + dyz)/2 − dz² is +0.02, with z along the axis of Vzz. These counts move charge from anions to cations, so they compare only between sites with like neighbours, and to about 0.03 electron. A positive imbalance makes Vzz more positive, but uneven p orbitals, which aren't counted, often outweigh it.", "The gradient at Pd1 and Pd2 is what is left of large parts that cancel. In our repeats of gradients over 0.3 × 10²¹ V/m² that passed our other checks, our DFT code's and VASP's sizes differed by over a quarter at 3 of 36 sites of Pd and 12 of 55 of Pt.", "At Y and Ag, a coarser mesh of k-points may change the gradient by up to a quarter, or by 0.04 × 10²¹ V/m² where it is small."]}, "run_times": {"this_property": ["Our DFT code, r²SCAN single point with electric field gradients (18 atoms, 704 k-points): 15 s on 16 vCPUs (AMD EPYC).", "Our DFT code, r²SCAN single point with electric field gradients (18 atoms, 324 k-points): 37 s on 4 vCPUs (Intel Xeon).", "Our DFT code, r²SCAN single point (18 atoms, 324 k-points): 79 s on 4 vCPUs (Intel Xeon).", "Together these used 12 vCPU-minutes."]}}